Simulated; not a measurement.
{"subject": "Diffusion of one Co adatom on Mo(100)", "series": ["Adatoms on Mo(100), in which the adatom changes", "Co adatoms on metals' bcc (100) faces, in which the substrate's metal changes"], "substrate": "The cell has Mo₉₆ and one adatom, in 12.52 × 12.52 Å at 90°, and is 23.3 Å high. It was cut from the bcc crystal (a = 3.130 Å in PBEsol), and its lowest 32 atoms are held. The clean slab was relaxed in each semilocal method, also from one random shake, which found nothing lower by over 0.02 eV. No other reconstruction was tried, whatever the real face does.", "method": {"PBEsol": "Plane-wave PAW in the DFT code, with a cutoff of 420 eV (the middle of a smooth one), 3 × 3 k-points centred on Γ, Gaussian smearing of 0.15 eV extrapolated to zero, and a dipole correction. Spin is collinear, with a free moment. Each site and saddle is converged to 0.03 eV/Å on DFT's own forces, and each saddle's DFT curvature along its path is negative or nearly zero, unless a doubt says otherwise. Forces had an SCF tolerance of 1e-6 eV an atom, which is looser than the default. Each energy had the default, and the program's search for lower electronic states. In a magnetic slab that search keeps the order of the slab's moments.", "r²SCAN+rVV10": "Converged in the same way at its own lattice constant (+0.4%), with a cutoff of 510 eV. Its points began at PBEsol's, and it had no search of its own for other sites or paths.", "RPBE": "Converged in the same way at its own lattice constant (+1.4%), with a cutoff of 420 eV. Its points began at PBEsol's, and it had no search of its own for other sites or paths.", "search": "The learned potential PET-OMat-S v1.0.0, corrected to this case's 45 PBEsol points, proposed the structures. From 9 unlike places it found 1 site and traced 3 paths between sites, and 3 exchanges with one surface atom, of which DFT followed the lowest if it came within about 0.6 eV of the hops. Every energy here is DFT's, but which sites a saddle joins, and the stability of each point in other directions, rest on that corrected potential.", "left_out": "The energies have no zero-point or thermal part, and no spin–orbit coupling. The cell is neutral, and the surface has no defects but those named."}, "known_errors": ["Against 87 measured barriers on flat faces, mostly of metals, r²SCAN+rVV10's median error is 26% (0.08 eV), more often too high than too low, which misses our mark of 20%. Between cases that share an adatom or a substrate and differ by over 0.1 eV, it has the right order in 169 of 186 pairs, with a mean error of 47% of the mean difference. The measurements have errors too, and those of different laboratories sometimes differ severalfold. On the 67 that all three have, the median errors are 25% in r²SCAN+rVV10, 26% in PBEsol and 19% in RPBE.", "Against 26 measured adsorption energies of metal atoms, nearly all on metals, r²SCAN+rVV10's median error is 26% (0.53 eV; always guessing the measured median gives 15%), and it binds too strongly in 21. That misses our mark of 10%.", "A harder search from other starts, begun on another potential, was made for 24 random cases of this sort. It changed none of 31 barriers by over 0.03 eV, and 2 more had a value in only one of the searches. Rearranged structures are only met by chance, and it met one over 0.1 eV below the usual search's lowest in 1 of those cases. In one its lowest site was 1.6 eV (20%) higher.", "In 15 random cases on flat metals, two more layers with a finer k-mesh and more vacuum changed barriers by a mean of 0.01 eV (2% of their mean size) and at most 0.03 eV, and adsorption energies by a mean of 0.04 eV (1% or less of their mean size) and at most 0.14 eV. In 1 case the larger cell gave no barrier. In one more the two cells' lowest sites were unlike structures, 2.8 eV apart.", "In 11 random cases on flat metals, a wider cell changed barriers by a mean of 0.01 eV (3% of their mean size) and at most 0.07 eV, and adsorption energies by a mean of 0.04 eV (1% of their mean size) and at most 0.11 eV. In one more the two cells' lowest sites were unlike structures, 1.1 eV apart."], "meanings": "An adsorption energy is from the clean slab and the free atom, and is negative where the atom binds. A barrier for hopping is the highest saddle on the lowest route that was found from the adatom's lowest site to a copy of it, less that site's energy. A structure counts as rearranged, and not as a site, if an atom of the slab has left its place, or if the adatom lies over 2 Å below where it would touch the slab from above (by covalent radii). In an exchange the adatom takes a surface atom's place, and that atom becomes the adatom. Its barrier also counts from the lowest site.", "doubts": ["Some of these results are doubtful; see the notes after them."], "energies_eV": {"barrier for hopping, in the easiest direction": {"PBEsol": 1.056, "r²SCAN+rVV10": 0.938, "RPBE": 0.96}, "barrier for hopping, in any other direction": {"PBEsol": 1.334, "r²SCAN+rVV10": 1.052, "RPBE": 1.014}, "barrier for exchange with a surface atom": {"PBEsol": 1.058, "r²SCAN+rVV10": 1.211, "RPBE": 1.018}, "adsorption energy": {"PBEsol": -5.671, "r²SCAN+rVV10": -4.526, "RPBE": -4.16}}, "agreement_between_methods": ["The barrier for hopping spans 0.118 eV among these 3 methods, or 12% of their mean size.", "The adsorption energy spans 1.511 eV among these 3 methods, or 32% of their mean size.", "Of the easiest hop and exchange, the easiest hop is lower in r²SCAN+rVV10 and RPBE, while the two lie within 0.02 eV in PBEsol.", "They agree on the sign of each energy that more than one of them gives."], "rates_per_second": {"about": "At 25, 100, 250 and 400 °C, for crossing one copy of that saddle from the site that its barrier counts from, by transition-state theory with no tunnelling or recrossing. Every method takes PBEsol's prefactors, which treat the adatom alone, on a held slab, as a quantum harmonic oscillator. The prefactors haven't been checked against measurements, and an error of 0.1 eV in a barrier changes a rate 49-fold at 25 °C and 5.6-fold at 400 °C.", "hopping, in the easiest direction": {"prefactor": "3.5e12, 3.5e12, 3.5e12, 3.5e12 (from vibrations of 4.3, 4.3 and 6.1 THz at the site, and 5.1 and 6.3 THz across the saddle)", "PBEsol": "5.0e-6, 1.9e-2, 2.4e2, 4.3e4", "r²SCAN+rVV10": "4.9e-4, 7.5e-1, 3.2e3, 3.3e5", "RPBE": "2.1e-4, 3.8e-1, 2.0e3, 2.3e5", "fastest_over_slowest": "99, 39, 14, 7.6"}, "hopping, in any other direction": {"prefactor": "4.3e12, 4.2e12, 4.2e12, 4.2e12 (from vibrations of 4.3, 4.3 and 6.1 THz at the site, and 3.9 and 6.8 THz across the saddle)", "PBEsol": "1.2e-10, 4.1e-6, 5.9e-1, 4.3e2", "r²SCAN+rVV10": "7.0e-6, 2.6e-2, 3.1e2, 5.6e4", "RPBE": "3.1e-5, 8.5e-2, 7.2e2, 1.1e5", "fastest_over_slowest": "2.6e5, 2.1e4, 1.2e3, 2.5e2"}, "exchange with a surface atom": {"prefactor": "3.5e12, 3.5e12, 3.5e12, 3.5e12 (assumed to be that for hopping in the easiest direction, so these rates may be tenfold off or more)", "PBEsol": "4.6e-6, 1.8e-2, 2.3e2, 4.2e4", "r²SCAN+rVV10": "1.2e-8, 1.6e-4, 7.6e0, 3.0e3", "RPBE": "2.2e-5, 6.3e-2, 5.5e2, 8.4e4", "fastest_over_slowest": "1.8e3, 4.0e2, 72, 28"}}, "routes_in_PBEsol": {"barrier for hopping, in the easiest direction": "On the corrected potential the route has 2 moves, of 3.0 and 3.0 Å, and advances by (-3.1, 3.1) Å.", "barrier for hopping, in any other direction": "On the corrected potential the route has 2 moves, of 2.9 and 3.3 Å, and advances by (3.1, 3.1) Å.", "barrier for exchange with a surface atom": "On the corrected potential the Mo atom that is pushed out ends 4.6 Å from where the adatom was."}, "sites_and_saddles_in_PBEsol": {"lowest site": {"place": "a fourfold hollow", "nearest_neighbours_A": "2 Mo at 2.42, 2 Mo at 2.45, 1 Mo at 2.51", "height_over_the_clean_slab's_outermost_atom_A": 0.94, "most_displaced_atom_of_the_slab": "Mo, by 0.21 Å", "adatom's_Bader_charge_e": -0.6, "adatom's_Hirshfeld_moment_muB": 0.0, "change_in_the_work_function_eV": 0.12, "atoms_around_the_adatom_A": "Co 0.00 0.00 0.00; Mo -0.10 -0.10 -2.42; Mo 1.60 1.60 -0.88; Mo -1.69 1.51 -0.92; Mo 1.51 -1.69 -0.92; Mo -1.65 -1.65 -0.92; Mo -0.11 3.02 -2.37; Mo 3.02 -0.11 -2.37; Mo -3.20 -0.09 -2.32; Mo -0.09 -3.20 -2.32"}, "saddle of the hop in the easiest direction": {"energy_over_the_lowest_site_eV": 1.056, "place": "a bridge", "nearest_neighbours_A": "2 Mo at 2.31, 2 Mo at 2.45", "height_over_the_clean_slab's_outermost_atom_A": 0.54, "most_displaced_atom_of_the_slab": "Mo, by 0.64 Å", "adatom's_Bader_charge_e": -0.51, "adatom's_Hirshfeld_moment_muB": 0.0, "change_in_the_work_function_eV": 0.08, "adatom's_rough_share_of_the_motion_along_the_path": 0.79, "atoms_around_the_adatom_A": "Co 0.00 0.00 0.00; Mo -2.29 0.00 -0.32; Mo 2.29 0.00 -0.32; Mo 0.00 1.53 -1.91; Mo 0.00 -1.53 -1.91; Mo -1.47 2.97 -0.54; Mo 1.48 -2.97 -0.54; Mo -1.48 -2.98 -0.54; Mo 1.48 2.98 -0.54; Mo -1.58 0.00 -3.52; Mo 1.59 0.00 -3.52; Mo -3.17 1.61 -2.00; Mo -3.17 -1.61 -2.01; Mo 3.18 -1.61 -2.00; Mo 3.18 1.61 -2.00"}, "saddle of the hop in another direction": {"energy_over_the_lowest_site_eV": 1.334, "place": "a bridge", "nearest_neighbours_A": "2 Mo at 2.24", "height_over_the_clean_slab's_outermost_atom_A": 1.81, "most_displaced_atom_of_the_slab": "Mo, by 0.28 Å", "adatom's_Bader_charge_e": -0.34, "adatom's_Hirshfeld_moment_muB": 0.43, "cell's_moment_muB": 0.36, "change_in_the_work_function_eV": -0.06, "adatom's_rough_share_of_the_motion_along_the_path": 0.96, "atoms_around_the_adatom_A": "Co 0.00 0.00 0.00; Mo 0.08 -1.42 -1.73; Mo -0.08 1.42 -1.73; Mo 1.60 0.02 -3.28; Mo -1.60 0.00 -3.28; Mo 2.83 -1.66 -1.77; Mo -2.83 1.68 -1.77; Mo -3.08 -1.50 -1.85; Mo 3.08 1.52 -1.85"}, "saddle of the exchange": {"energy_over_the_lowest_site_eV": 1.058, "nearest_neighbours_A": "1 Mo at 2.26, 1 Mo at 2.29, 1 Mo at 2.58, 1 Mo at 2.60", "height_over_the_clean_slab's_outermost_atom_A": 0.36, "most_displaced_atom_of_the_slab": "Mo, by 1.52 Å, with its neighbours 1 Co at 2.29, 1 Mo at 2.36, 1 Mo at 2.63, 1 Mo at 2.66 Å", "adatom's_Bader_charge_e": -0.49, "adatom's_Hirshfeld_moment_muB": 0.0, "change_in_the_work_function_eV": 0.07, "adatom's_rough_share_of_the_motion_along_the_path": 0.56, "atoms_around_the_adatom_A": "Co 0.00 0.00 0.00; Mo 0.92 0.85 -1.89; Mo -1.58 -1.65 0.19; Mo -0.85 2.42 -0.33; Mo 2.42 -0.88 -0.34; Mo -2.23 0.71 -1.70; Mo 0.76 -2.29 -1.69; Mo 2.35 2.27 -0.39; Mo -0.74 -0.80 -3.36; Mo -2.38 -2.44 -1.89; Mo -3.98 -0.64 -0.30; Mo -0.60 -4.05 -0.29; Mo -0.73 2.35 -3.36"}, "end of the exchange": {"nearest_neighbours_A": "1 Mo at 2.49, 1 Mo at 2.55, 1 Mo at 2.57, 1 Mo at 2.58, 1 Mo at 2.63, 1 Mo at 2.84, 1 Mo at 2.91, 1 Mo at 2.92", "height_over_the_clean_slab's_outermost_atom_A": -0.16, "most_displaced_atom_of_the_slab": "Mo, by 2.76 Å, with its neighbours 2 Mo at 2.44, 1 Mo at 2.51, 1 Co at 2.58, 1 Mo at 2.86 Å", "place": "in the place of the atom that it pushed out", "adatom's_Bader_charge_e": -0.41, "adatom's_Hirshfeld_moment_muB": 0.5, "cell's_moment_muB": 0.39, "change_in_the_work_function_eV": -0.25, "atoms_around_the_adatom_A": "Co 0.00 0.00 0.00; Mo -1.48 -1.48 -1.35; Mo 1.67 -1.47 -1.25; Mo -1.48 1.69 -1.24; Mo -1.47 -1.47 1.52; Mo 1.63 1.66 -1.22; Mo 0.08 0.10 -2.83; Mo -0.01 -2.91 0.19; Mo -2.91 -0.02 0.19; Mo 3.04 0.10 0.15; Mo 0.06 3.14 0.13; Mo 0.09 -3.05 -2.85; Mo -3.06 0.09 -2.85"}}, "clean_surface": {"work_function_eV": {"PBEsol": 4.1, "r²SCAN+rVV10": 4.1, "RPBE": 3.81}, "top_layer's_d_band_centre_from_the_Fermi_level_eV": {"PBEsol": {"Mo": -0.02}}, "largest_Hirshfeld_moment_of_an_atom_muB": {"PBEsol": 0.0, "r²SCAN+rVV10": 0.7, "RPBE": 0.0}}, "free_atom": {"moment_muB": {"PBEsol": 3.0, "r²SCAN+rVV10": 3.0, "RPBE": 3.0}}, "notes_on_the_results": {"doubts": ["For the lowest site and saddle of the hop in another direction, the program warned in RPBE that it couldn't confirm the electronic state as the lowest.", "The methods give the adatom unlike spins at its lowest site, with 0.0 μB in PBEsol, 2.0 μB in r²SCAN+rVV10 and 1.1 μB in RPBE.", "The clean slab is magnetic in r²SCAN+rVV10 (up to 0.70 μB on an atom), but not in PBEsol and RPBE. That magnetism may be an error of the functional, which its values then carry."]}, "run_times": ["r²SCAN+rVV10 relaxation of a bulk metal in the DFT code (1 atoms): 9 s on 8 vCPUs (AMD EPYC).", "r²SCAN+rVV10 relaxation of a clean slab (96 atoms): 3,451 s on 16 vCPUs (AMD EPYC).", "PBEsol relaxation of a bulk metal in the DFT code (1 atoms): 7 s on 8 vCPUs (AMD EPYC).", "PBEsol relaxation of a clean slab, 2 runs (96 atoms): 278 to 531 s each on 16 vCPUs (AMD EPYC).", "search for sites and paths on the learned potential PET-OMat-S v1.0.0 (97 atoms): 302 s on 8 vCPUs (AMD EPYC).", "PBEsol single points that steer the search in the DFT code, 10 runs (97 atoms): 265 to 1,137 s each on 16 vCPUs (AMD EPYC, AMD EPYC 9755, Intel Xeon, Intel Xeon 6975P-C).", "search for sites and paths on the learned potential PET-OMat-S v1.0.0, corrected to the DFT points so far, 4 runs (97 atoms): 207 to 589 s each on 8 vCPUs (AMD EPYC).", "PBEsol points that settle a minimum, and its search for lower states, in the DFT code, 2 runs (97 atoms): 1,358 to 1,405 s each on 16 vCPUs (Intel Xeon, Intel Xeon 6975P-C).", "PBEsol points that settle a saddle, and its search for lower states, in the DFT code, 4 runs (97 atoms): 2,130 to 3,155 s each on 16 vCPUs (Intel Xeon, Intel Xeon 6975P-C).", "PBEsol single point of a clean slab, with the search for lower states, in the DFT code (96 atoms): 424 s on 16 vCPUs (AMD EPYC).", "PBEsol states of a free atom in the DFT code (1 atoms): 26 s on 8 vCPUs (AMD EPYC).", "PBEsol single points for the adatom's vibrations in the DFT code, 3 runs (97 atoms): 299 to 2,054 s each on 16 vCPUs (Intel Xeon, Intel Xeon 6975P-C).", "r²SCAN+rVV10 single point of a clean slab, with the search for lower states, in the DFT code (96 atoms): 3,550 s on 16 vCPUs (Intel Xeon).", "r²SCAN+rVV10 states of a free atom in the DFT code (1 atoms): 152 s on 8 vCPUs (AMD EPYC).", "r²SCAN+rVV10 points that settle a minimum, and its search for lower states, in the DFT code (97 atoms): 3,559 s on 32 vCPUs (Intel Xeon).", "r²SCAN+rVV10 points that settle a saddle, and its search for lower states, in the DFT code, 3 runs (97 atoms): 2,470 to 8,457 s each on 32 vCPUs (AMD EPYC 9755, Intel Xeon).", "RPBE relaxation of a bulk metal in the DFT code (1 atoms): 7 s on 8 vCPUs (AMD EPYC).", "RPBE relaxation of a clean slab, 2 runs (96 atoms): 254 to 824 s each on 16 vCPUs (AMD EPYC).", "RPBE single point of a clean slab, with the search for lower states, in the DFT code (96 atoms): 613 s on 16 vCPUs (AMD EPYC).", "RPBE states of a free atom in the DFT code (1 atoms): 30 s on 8 vCPUs (AMD EPYC).", "RPBE points that settle a minimum, and its search for lower states, in the DFT code (97 atoms): 2,229 s on 16 vCPUs (Intel Xeon 6975P-C).", "RPBE points that settle a saddle, and its search for lower states, in the DFT code, 3 runs (97 atoms): 2,887 to 8,312 s each on 16 vCPUs (AMD EPYC, Intel Xeon)."]}